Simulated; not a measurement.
{"formula": "SrSbS2F", "space_group": "P4/nmm", "property": "electric field gradients and quadrupole couplings", "method": {"name": "r²SCAN+rVV10", "program": "dft", "known_error": "In our tests on 74 crystals, 83 quadrupole couplings of various elements lay typically 10% from the measured ones, and within 25% four times in five, though small ones can be far off."}, "notes": ["The gradients are for atoms at rest. Vzz is the tensor's principal value of largest size. A coupling is the size of eQVzz/h, for the isotope's tabulated quadrupole moment Q (Stone, IAEA, INDC(NDS)-0833, 2021). A site's number counts its element's sites in the structure's order.", "Spin–orbit coupling is left out, which can move the gradients at and beside Sb. In our tests it moved some heavy elements' by next to nothing, and Bi's in Bi₂Se₃ by over half."], "caution": "The crystal's structure or ground state is in some doubt; see the notes after the results.", "structure": {"origin_choice": 2, "cell": {"a": 3.967, "c": 13.76}, "sites": [["Sr", "2c", 0.25, 0.25, 0.1061], ["Sb", "2c", 0.25, 0.25, 0.6329], ["S", "2c", 0.25, 0.25, 0.3824], ["S", "2c", 0.25, 0.25, 0.8059], ["F", "2a", 0.75, 0.25, 0]], "relaxed_in": "r²SCAN+rVV10", "starting_structure": "a calculated one from the Open Quantum Materials Database"}, "values": {"sites": {"Sr": {"Vzz_1e21_V_per_m2": 2.62, "asymmetry": 0.0, "isotope": "87Sr", "quadrupole_coupling_size_MHz": 19.3, "highest_NQR_line_MHz": 3.22}, "Sb": {"Vzz_1e21_V_per_m2": -26.0, "asymmetry": 0.0, "Vzz_axis": "along c (towards a neighbouring S)", "isotope": "121Sb", "quadrupole_coupling_size_MHz": 342, "highest_NQR_line_MHz": 103}, "S1": {"Vzz_1e21_V_per_m2": -15.1, "asymmetry": 0.0, "isotope": "33S", "quadrupole_coupling_size_MHz": 25.4, "highest_NQR_line_MHz": 12.7}, "S2": {"Vzz_1e21_V_per_m2": 12.8, "asymmetry": 0.0, "isotope": "33S", "quadrupole_coupling_size_MHz": 21.4, "highest_NQR_line_MHz": 10.7}, "F": {"Vzz_1e21_V_per_m2": 1.23, "asymmetry": 0.0}}}, "ground_state": {"method": "r²SCAN+rVV10", "program": "dft", "energy_above_hull_meV_per_atom": 38, "magnetic_order": "none"}, "notes_on_the_results": {"notes": ["By Löwdin's projections, Sb's p orbital along the axis of Vzz holds 0.85 electrons, and the two across it 0.75 each on average. These counts move charge from anions to cations, so they compare only between sites with like neighbours, and to about 0.03 electron. In our tests an imbalance of under 0.2 electron followed the gradient poorly.", "The remaining notes are on the crystal's structure and ground state.", "The crystal lies 38 meV per atom above another structure of this formula, one from OQMD in space group P-1.", "In r²SCAN+rVV10, a gap as narrow as this crystal's is often half the real one, or less."]}, "run_times": {"this_property": ["r²SCAN+rVV10 single point with electric field gradients (10 atoms, 196 k-points): 12 s on 4 vCPUs (AMD EPYC).", "r²SCAN+rVV10 single point (10 atoms, 196 k-points): 16 s on 4 vCPUs (AMD EPYC).", "Together these used 1.9 vCPU-minutes."]}}